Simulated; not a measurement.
{"formula": "Fr2Np2O7", "space_group": "C2/m", "property": "magnetic ground state among collinear orders", "method": {"name": "r²SCAN+U (U = 1 eV on Np)", "program": "dft", "known_error": "Our tests don't give its error for the magnetic order of a compound of Np or Pu, and it can choose the wrong order, or give one to a crystal that really has none."}, "notes": ["The moments are spins alone, and a site's is that within a sphere whose radius is about 0.4 of its atom's shortest bond.", "A label such as O2 counts that element's sites, in the structure's order.", "The values with spin–orbit coupling rest on a further run, with no atom moved and the spins started along c. All the others leave it out. A small change in an actinide's spin doesn't show that the coupling matters little.", "Nearly all the compounds of Fr from which the hull is built are copies of like elements' compounds, so a missing competing phase is likelier than usual.", "The moments on neptunium are the spins alone, without the orbital moment, which opposes the spin and is usually as large or larger. The real moments on neptunium, and their order, may be quite different, or they may vanish.", "With spin–orbit coupling a gap in r²SCAN+U is usually too narrow, so it needn't be nearer the real one than the gap without."], "caution": "Some of these results are doubtful; see the notes after them.", "structure": {"cell": {"a": 14.343, "b": 4.397, "c": 7.664, "beta": 113.74}, "sites": [["Fr", "4i", 0.4005, 0, 0.6032], ["Np", "4i", 0.1492, 0, 0.991], ["O", "2a", 0, 0, 0], ["O", "4i", 0.093, 0, 0.7311], ["O", "4i", 0.2044, 0, 0.2507], ["O", "4i", 0.3109, 0, 0.0027]], "relaxed_in": "r²SCAN+U (U = 1 eV on Np)", "starting_structure": "a guess, made by putting other elements into another crystal's structure, with its cell estimated from like compounds, by learned potentials and a fit to DFT's volumes"}, "values": {"magnetic_order": "antiferromagnetic", "kind_of_order_is_decided_in_this_method": true, "net_moment_μB_per_formula_unit": 0.0, "site_moments_μB": {"Np": [0.86, -0.86], "O2": [0.04, -0.04], "O3": [0.04, -0.04]}, "with_spin_orbit": {"sizes_of_spin_moments_μB": {"Np": 0.8}}, "without_it_on_the_same_k_points": {"sizes_of_spin_moments_μB": {"Np": 0.86}}, "list_of_orders": [{"order": "the ground state's order (spins opposed in all of the Np–Np pairs at 3.59 Å, all at 4.34 Å, none at 4.40 Å and all at 7.00 Å)", "energy_meV_per_magnetic_atom": -6.2}, {"order": "spins opposed in all of the Np–Np pairs at 3.59 Å, all at 4.34 Å, none at 4.40 Å and none at 7.00 Å", "energy_meV_per_magnetic_atom": -6.2}, {"order": "spins opposed in half of the Np–Np pairs at 3.59 Å, all at 4.34 Å, all at 4.40 Å and all at 7.00 Å", "energy_meV_per_magnetic_atom": -4.9}, {"order": "spins opposed in half of the Np–Np pairs at 3.59 Å, all at 4.34 Å, all at 4.40 Å and none at 7.00 Å", "energy_meV_per_magnetic_atom": -4.9}, {"order": "parallel spins", "energy_meV_per_magnetic_atom": 0}]}, "ground_state": {"method": "r²SCAN+U", "program": "dft", "energy_above_hull_meV_per_atom": 0}, "notes_on_the_results": {"notes": ["By their coarse meshes of k-points, the list's energies can be several meV off.", "Spins are opposed in all of the Np–Np pairs at 3.59 Å and in all at 4.34 Å. The spins form alternating (100) layers, 2.6 to 3.9 Å apart. The pairs that O bridges at over 140° are Np–O–Np at 4.34 Å (180°), all opposed; and Np–O–Np at 4.40 Å (152°), all parallel.", "This is the lowest state found from 13 collinear starts. The list's distances and energies, per Np, are from rougher runs with fewer k-points, on the structure relaxed from parallel spins. With the full k-points, and relaxed only where that promised a gain, this state lies 6.2 meV per Np below parallel spins. Relaxing this order promised next to no gain, so its structure is the one to which the parallel start relaxed. The list leaves out further states, from −3.3 up.", "The electrons with a U may settle in several states, and this is the lowest that a search found in this cell."]}}